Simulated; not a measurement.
{"material": "amorphous As₂₇Sb₁₂Se₅₁.₂Te₉.₈", "family": "chalcogenide glasses", "design": {"Ge": 0, "As": 27, "Sb": 12, "Si": 0, "Ga": 0, "chalcogens": {"Se": 84, "Te": 16}}, "nominal_atomic_percent": {"As": 27, "Sb": 12, "Se": 51.24, "Te": 9.76}, "method": "One small cell of this glass, which a learned potential quenched from the melt. r²SCAN-D3 in the DFT code relaxed the atoms without spin, in a cell whose volume the potential had set, and HSE06 was run on the result. A gap lies between a cell's highest filled and lowest empty levels at Γ. The gap without tail states leaves about four orbitals per hundred atoms out of each band. The formation energy is from the elements' crystals, with no correction. The quench is many orders of magnitude faster than any real melt's, and the glass has no hydrogen or pores, so a deposited film may be denser or lighter. This composition may crystallise or unmix when it is really melted. In tests r²SCAN-D3 lowered the potential's resting cells by 20 to 75 meV/atom, so the potential's structures are approximate. No glass with Sb and without Ge was compared with measurements. In such selenides this potential has given Sb four Se at 2.72 Å, where measured Ge–Ga–Sb–Se glasses have three at 2.58 Å, so this network may be its artefact.", "check_against_measurements": "None of these values has been checked against measurements.", "atoms_in_the_cell": {"As": 22, "Sb": 10, "Se": 42, "Te": 8}, "shows_crystalline_order": false, "formation_energy_ev_per_atom": -0.037, "relaxation": {"converged": true, "steps": 20, "energy_change_ev": -2.118, "largest_force_left_ev_per_angstrom": 0.047}, "structure_from_the_learned_potential": {"cubic_cell_side_angstrom": 13.657, "positions_angstrom": {"As": [[11.408, 9.466, 3.889], [10.791, 8.277, 1.798], [10.379, 3.87, 3.41], [7.397, 9.651, 6.155], [2.06, 1.554, 13.535], [3.281, 10.822, 2.575], [6.573, 10.445, 3.865], [9.725, 11.339, 3.944], [7.22, 11.646, 11.375], [11.205, 0.553, 2.103], [10.353, 0.303, 10.814], [4.99, 9.529, 9.844], [0.031, 12.025, 6.554], [8.826, 7.003, 2.587], [11.613, 11.026, 0.233], [6.564, 6.179, 5.803], [1.477, 11.967, 13.13], [5.194, 2.937, 10.325], [8.63, 8.683, 9.861], [4.942, 3.341, 4.782], [3.779, 5.869, 2.223], [11.081, 4.613, 1.125]], "Sb": [[1.531, 8.199, 5.832], [3.429, 6.112, 12.369], [10.369, 2.363, 7.537], [7.856, 2.012, 12.963], [1.444, 2.04, 6.266], [3.427, 12.424, 7.285], [7.338, 4.964, 8.133], [13.594, 8.325, 12.423], [11.986, 6.604, 9.668], [12.915, 5.229, 5.649]], "Se": [[0.433, 4.04, 7.65], [12.512, 2.991, 4.027], [9.255, 1.904, 2.552], [6.558, 8.017, 10.923], [3.128, 3.47, 11.456], [3.879, 3.476, 2.629], [7.856, 0.382, 10.802], [6.46, 11.314, 9.105], [4.81, 4.689, 8.749], [9.874, 12.581, 0.85], [9.352, 11.036, 6.312], [12.374, 6.473, 2.028], [1.493, 13.391, 1.435], [12.767, 7.835, 6.616], [6.338, 12.27, 0.958], [2.596, 7.436, 8.108], [4.48, 9.273, 4.022], [1.948, 12.517, 5.122], [7.027, 4.453, 4.199], [2.381, 0.017, 11.705], [2.47, 8.703, 12.021], [8.557, 7.585, 5.721], [13.234, 0.599, 7.35], [13.43, 2.326, 13.15], [1.401, 9.326, 2.213], [11.227, 13.199, 4.323], [6.025, 12.943, 5.863], [9.677, 6.766, 10.887], [1.895, 5.639, 0.741], [1.702, 5.934, 4.637], [13.409, 5.826, 11.729], [10.322, 4.925, 6.888], [6.89, 4.056, 11.651], [4.72, 8.372, 7.719], [12.84, 12.326, 12.313], [9.346, 10.507, 11.357], [3.184, 1.25, 8.044], [1.285, 11.278, 8.462], [12.759, 9.054, 10.083], [10.562, 13.179, 8.654], [8.913, 5.58, 0.618], [5.388, 6.21, 0.44]], "Te": [[4.517, 10.578, 0.214], [5.457, 0.931, 0.318], [13.179, 11.036, 2.651], [7.565, 2.261, 7.437], [7.561, 9.144, 1.729], [10.662, 3.027, 10.419], [5.288, 0.802, 4.025], [13.383, 2.391, 10.626]]}}, "structure_relaxed_by_dft": {"cubic_cell_side_angstrom": 13.657, "positions_angstrom": {"As": [[11.419, 9.335, 3.776], [10.912, 7.988, 1.735], [9.898, 3.732, 3.644], [6.943, 9.512, 5.586], [2.345, 1.718, 13.097], [3.166, 10.742, 2.395], [6.4, 10.105, 3.212], [9.547, 11.005, 3.765], [7.545, 11.568, 11.28], [10.703, 0.559, 2.295], [10.422, 0.04, 10.082], [5.161, 9.424, 10.029], [0.373, 12.064, 6.772], [8.84, 6.907, 2.477], [11.52, 11.216, 0.293], [6.205, 6.037, 5.954], [1.235, 12.105, 13.104], [5.263, 2.601, 10.46], [8.866, 8.577, 9.782], [4.592, 3.205, 4.771], [3.957, 5.734, 2.342], [11.005, 4.292, 1.469]], "Sb": [[1.867, 8.206, 6.141], [3.106, 6.224, 12.566], [10.739, 2.775, 7.292], [8.113, 1.736, 12.939], [1.529, 2.166, 6.32], [3.738, 12.694, 7.141], [7.42, 4.901, 8.123], [0.046, 8.954, 12.561], [12.475, 6.782, 9.898], [12.979, 5.474, 5.758]], "Se": [[0.548, 4.114, 7.747], [11.699, 2.564, 4.656], [8.698, 1.813, 2.741], [6.924, 8.183, 11.162], [3.093, 3.299, 11.369], [3.352, 3.36, 2.728], [7.946, 0.263, 10.649], [6.485, 11.215, 9.101], [4.949, 4.405, 8.908], [9.579, 12.529, 0.962], [8.932, 10.734, 6.082], [12.3, 6.121, 2.43], [1.487, 13.206, 1.511], [13.025, 7.851, 6.844], [5.947, 12.495, 1.267], [2.894, 7.121, 8.311], [4.372, 8.837, 3.463], [2.093, 12.641, 5.122], [6.549, 4.499, 4.112], [2.142, 13.628, 11.476], [2.643, 8.923, 12.224], [8.129, 7.434, 5.663], [13.463, 0.65, 7.486], [0.144, 2.706, 13.231], [1.184, 9.346, 2.212], [10.861, 12.954, 4.361], [6.018, 12.925, 5.634], [10.073, 6.963, 11.027], [1.87, 6.021, 1.163], [1.944, 6.101, 4.728], [13.378, 6.389, 12.362], [10.524, 5.382, 7.076], [7.08, 3.719, 11.619], [4.881, 8.322, 7.919], [12.577, 12.849, 12.669], [9.735, 10.674, 10.88], [3.616, 1.515, 7.817], [1.863, 11.251, 8.466], [13.048, 9.342, 10.069], [10.266, 13.345, 7.863], [9.055, 5.357, 0.598], [5.286, 5.917, 0.317]], "Te": [[4.328, 10.754, 13.646], [5.526, 1.134, 0.185], [13.096, 11.223, 2.72], [7.95, 2.333, 7.206], [7.667, 8.903, 1.264], [10.558, 2.827, 10.575], [5.067, 0.731, 3.851], [13.3, 3.104, 10.713]]}}, "run_times": ["a learned potential's quench at 0.5 K/ps in LAMMPS, 4 melts to a run, 4 runs (400 atoms): 4,190 to 6,364 s each on 4 vCPUs (AMD EPYC, Intel Xeon).", "a learned potential's quench of 6 small cells in LAMMPS (82 atoms): 231 s on 4 vCPUs (AMD EPYC).", "r²SCAN-D3 relaxation, 6 runs (78 to 82 atoms): 189 to 776 s each on 16 vCPUs (AMD EPYC, Intel Xeon).", "r²SCAN-D3 single point, 6 runs (78 to 82 atoms): 10 to 31 s each on 16 vCPUs (AMD EPYC, Intel Xeon).", "HSE06 single point, 6 runs (78 to 82 atoms): 33 to 82 s each on 16 vCPUs (AMD EPYC, Intel Xeon)."]}